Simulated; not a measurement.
{"formula": "Na2Zn3F8", "space_group": "C2/m", "property": "relaxed structure and formation energy", "method": {"name": "r²SCAN", "program": "dft", "known_error": "On oxides and halides in our tests, it missed measured formation enthalpies by 0.07 eV per atom and volumes by 1% on average. Its competing phases and elements may have used any of our builds. Put on one zero, their energies agreed within 0.13 meV per atom in nine of ten, but about one magnetic run in fifty ended in another state."}, "notes": ["A learned potential took the relaxation's first steps, and DFT finished it. No distortion of lower symmetry was looked for, except any that an order of spins or orbitals brings, so the crystal may be unstable against one.", "The hull is built from a list of measured and predicted phases of these elements, in the same method. Most of those were relaxed by a learned potential and then loosely by DFT, which in a few left the potential's cell as it was.", "A label such as Zn1 counts that element's sites, in the structure's order.", "The formation energy is relative to bcc Na, hcp Zn and F₂ molecules.", "Our list of phases has no other structure of this formula, so none was compared.", "The gap of a halide in r²SCAN is typically 25 to 35% too narrow, by our tests."], "values": {"formation_energy_eV_per_atom": -2.709, "energy_above_hull_meV_per_atom": 20, "cohesive_energy_eV_per_atom": 3.75, "band_gap_eV": 4.98, "gap_is_direct": false, "least_direct_gap_eV": 5.13, "density_g_per_cm3": 3.91, "volume_Å3_per_atom": 12.88, "magnetic_order": "none", "dimensions_of_bonding": 3, "is_polar": false, "nearest_neighbours_Å": {"Zn–F": 1.99, "Na–F": 2.25}, "neighbours": {"Na": "6 F at 2.25 to 2.41 Å [NaF₆ trigonal prism]", "Zn1": "6 F (4 at 2.02 and 2 at 2.06 Å) [ZnF₆ octahedron, angles 83 to 97°]", "Zn2": "6 F (2 at 1.99, 2 at 2.01 and 2 at 2.11 Å) [ZnF₆ octahedron, angles 79 to 98°]", "F1": "3 Zn (1 at 2.06 and 2 at 2.11 Å) and 1 Na at 2.39 Å", "F2": "2 Zn at 1.99 Å (95° apart) and 1 Na at 2.25 Å", "F3": "2 Zn at 2.01 and 2.02 Å (99° apart) and 2 Na at 2.28 and 2.41 Å"}, "shortest_distances_of_other_pairs_Å": {"Zn–Zn": 2.95, "Na–Zn": 3.38, "Na–Na": 3.64}, "lowest_mixture_of_other_formulas": [{"formula": "NaZnF3", "space_group": "Pnma", "share_of_atoms": 0.769, "formation_energy_eV_per_atom": -2.77, "structure_is_from": "the Materials Project"}, {"formula": "ZnF2", "space_group": "P4_2/mnm", "share_of_atoms": 0.231, "formation_energy_eV_per_atom": -2.591, "structure_is_from": "the Materials Project"}], "energy_above_that_mixture_meV_per_atom": 20}, "structure": {"cell": {"a": 11.067, "b": 6.196, "c": 5.209, "beta": 110.38}, "sites": [["Na", "4i", 0.277, 0, 0.8441], ["Zn", "2a", 0, 0, 0], ["Zn", "4h", 0, 0.2622, 0.5], ["F", "4i", 0.1023, 0, 0.4154], ["F", "4i", 0.3926, 0, 0.5638], ["F", "8j", 0.1085, 0.2221, 0.8969]], "relaxed_in": "r²SCAN", "before_relaxation": {"source": "a calculated one from the Alexandria database", "space_group": "C2/m", "cell": {"a": 11.271, "b": 6.326, "c": 5.322, "beta": 110.54}, "sites": [["Na", "4i", 0.279, 0, 0.8434], ["Zn", "2a", 0, 0, 0], ["Zn", "4h", 0, 0.262, 0.5], ["F", "4i", 0.1021, 0, 0.4154], ["F", "4i", 0.3928, 0, 0.5624], ["F", "8j", 0.1081, 0.2211, 0.8966]]}}, "notes_on_the_results": {"notes": ["Through its 6 F, Na shares edges with 2 Na and 3 Zn, and corners with 7 Zn. Through its 6 F, Zn1 shares edges with 2 Na and 4 Zn, and corners with 6 Na. Through its 6 F, Zn2 shares edges with 2 Na and 4 Zn, and corners with 4 Na.", "The relaxed crystal is itself among the listed phases, one from Alexandria.", "No moments survive from a start with parallel spins.", "The band gap is indirect, from the zone-boundary point k = (0, 0, 0.5) to Γ. The least direct gap lies at Γ. Here k is in the reciprocal axes of the conventional cell."]}, "run_times": {"relaxation_and_ground_state": ["The learned potential PET-MAD, first guess at the structure, which DFT may not use (13 atoms): 14 s on 4 vCPUs (AMD EPYC).", "r²SCAN single point, 2 runs (13 atoms): 16 s (216 k-points) and 21 s (60 k-points, spin-polarised) on 4 vCPUs.", "r²SCAN relaxation (13 atoms, 60 k-points, 4 steps): 12 s on 4 vCPUs (Intel Xeon 6975P-C).", "r²SCAN single point with band energies, 2 runs (13 atoms, 60 k-points): 8 s (bands at 10 k-points) and 11 s (bands at 112 k-points) on 4 vCPUs.", "Together these used 5.5 vCPU-minutes."]}}